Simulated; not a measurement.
{"formula": "SiO2", "space_group": "C2/c", "property": "point defect", "of": {"defect": "B on Si's site", "site": ["Si", "8f", 0.216, 0.4081, 0.4588]}, "method": {"name": "HSE06 supercell at one k-point, with the atoms held where r²SCAN left them after a search in PBEsol, and corrected for its size", "program": "VASP 6.6.1, with our DFT code for the band gap and the permittivities, and pydefect 0.10.1 for the correction", "known_error": "Only two deep acceptors' levels were checked, which were 0.06 and 0.13 eV deeper than measured; it binds localised holes less deeply than our study in r²SCAN, by up to 2 eV in the widest gaps."}, "notes": ["Only the nearest neighbours are listed, so longer bonds may be left out.", "The remaining notes are on the crystal's structure and ground state.", "The measured crystal that matches it was made under high pressure, and may be only metastable at normal pressure.", "A real form can lie above another if it is made at high pressure or temperature. DFT can also misrank two forms, as r²SCAN puts rutile above anatase, and hcp Co above bcc.", "The gap in r²SCAN is typically 20 to 30% too narrow, by our tests."], "caution": "Some of these results are doubtful; see the notes after them.", "structure": {"cell": {"a": 7.148, "b": 12.396, "c": 7.134, "beta": 119.56}, "sites": [["Si", "8f", 0.1822, 0.1415, 0.0725], ["Si", "8f", 0.216, 0.4081, 0.4588], ["O", "4c", 0.25, 0.25, 0], ["O", "4e", 0, 0.3659, 0.25], ["O", "8f", 0.0759, 0.1261, 0.5606], ["O", "8f", 0.209, 0.4617, 0.977], ["O", "8f", 0.2343, 0.3536, 0.6721]], "relaxed_in": "r²SCAN", "starting_structure": "a measured one from the Crystallography Open Database"}, "values": {"host_band_gap_eV": 7.71, "stable_charges": [0, -1], "further_charges_may_be_stable": true, "transition_levels": [{"charges": "0/-1", "above_valence_band_eV": 1.62, "below_conduction_band_eV": 6.08}]}, "ground_state": {"method": "r²SCAN", "program": "our DFT code", "energy_above_hull_meV_per_atom": 14, "magnetic_order": "none"}, "notes_on_the_results": {"notes": ["Charges from +1 to −1 were calculated, in a supercell of 96 atoms whose images lie 11.3 Å apart. There, at one mean-value k-point, away from Γ, VASP relaxed ten defect structures with PBEsol, and then, with r²SCAN, the best at each charge that the defect held. A relaxation stops, often at its first step in the second functional, once it is predicted to gain under 4 meV more in the first or 8 meV in the second, and that gain is counted. One that runs out of steps may have up to 50 meV left. The size correction (after Kumagai and Oba) uses a static permittivity of 5.0 to 5.2 by axis. Of two sites it is on the one that is lowest at a charge of −1, by 0.10 eV in PBEsol. Its other charges were started only there, and on another site its levels may differ.", "VASP then ran HSE06 on two of the defect's structures and on the perfect cell, with the atoms held. Those are the states that were stable in r²SCAN or might become so, and the hybrid hasn't tested any other charge. The valence-band top is the perfect cell's highest level, moved by r²SCAN's step from its k-point to the true top, and the gap of 7.7 eV is HSE06's by our DFT code.", "As the Fermi level rises through the gap, the defect's charge goes from 0 to −1. (0/−1) lies 1.62 eV above the valence-band top and 6.08 eV below the conduction-band bottom. No positive state was found to be stable in the gap (but no starting structure put a second hole into the first one's distortion).", "Counting from the valence-band top, the study from r²SCAN's energies, in the same gap, has (0/−1) at 2.66 eV. That study's energy at a charge of 0 isn't plain r²SCAN's, whose self-interaction tends to spread a carrier. The trapped hole's energy is taken from its orbital, as calculated in the same structure without that carrier.", "At a charge of −1, it has 4 O at 1.47 Å, where Si had 4 O at 1.62 Å. At a charge of 0, with one unpaired electron and 65% of the atoms' spin on one O, it has 4 O at 1.42 to 1.61 Å, where Si had 4 O at 1.62 Å.", "With self-interaction taken out, the study in r²SCAN traps a hole 2.66 eV from the valence-band top, at a charge of 0. Methods can differ by half an eV or more on such a carrier, even on one structure.", "HSE06 often makes so wide a gap too narrow, by a few tenths of an eV or, in the widest, by over 2 eV, so levels may lie further from one edge or both than is given, and one just inside the true gap may be missed.", "The remaining notes are on the crystal's structure and ground state.", "The crystal lies 14 meV per atom above another structure of this formula, a measured one (COD 9005017) in space group P3_221."]}, "run_times": {"this_property": ["Our DFT code, r²SCAN single point (24 atoms, 40 k-points): 9 s on 4 vCPUs (Intel Xeon Platinum 8488C).", "Our DFT code, HSE06 single point with band energies (24 atoms, 3×3×3 k-mesh, bands at 1 k-point): 50 s on 16 vCPUs (Intel Xeon).", "Our DFT code, r²SCAN single point with band energies (24 atoms, 4×4×4 k-mesh, bands at 4 k-points): 15 s on 4 vCPUs (Intel Xeon 6975P-C).", "Our DFT code, r²SCAN DFPT Γ-point phonons, permittivity and Born charges with their ground state (24 atoms, 40 k-points, further k-points of its own for the field's response): 2.4 min on 4 vCPUs (Intel Xeon 6975P-C).", "pydefect, finite-size charge corrections, 20 runs: 2 to 4 s each on 4 vCPUs, summing to 51 s.", "Its runs, timed or not, include those on the perfect crystal, and the semilocal search for the defect's structures."]}}